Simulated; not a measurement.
{"formula": "NaInTe2", "space_group": "I4/mcm", "property": "relaxed structure and ground state", "method": {"name": "r²SCAN", "program": "dft", "spin_orbit_shift_from": {"band gap": "r²SCAN+SOC", "formation energy": "r²SCAN+SOC"}, "in_general": "The crystal is relaxed with density functional theory in a plane-wave PAW code, using r²SCAN, a meta-GGA functional, with spin. DFT starts from a learned potential's guess (PET-MAD or PET-OMat) where that lies near the starting structure, and from the starting structure too where the guess goes far. A few collinear magnetic orders are tried wherever a moment survives, and the relaxation keeps the starting symmetry unless such an order lowers it. All this is at 0 K, for perfectly ordered crystals, without zero-point energy, spin–orbit coupling, a Hubbard U or long-range dispersion forces."}, "values": {"volume_Å3_per_atom": 31.83, "density_g_per_cm3": 5.13, "formation_energy_eV_per_atom": -0.746, "cohesive_energy_eV_per_atom": 2.75, "band_gap_eV": 1.02, "least_direct_gap_eV": 1.16, "formation_energy_with_spin_orbit_eV_per_atom": -0.741, "band_gap_with_spin_orbit_eV": 0.94, "magnetic_order": "none"}, "structure": {"cell": {"a": 8.381, "c": 7.25}, "sites": [["Na", "4a", 0, 0, 0.25], ["In", "4b", 0, 0.5, 0.25], ["Te", "8h", 0.183, 0.683, 0]], "relaxed_in": "r²SCAN", "starting_structure": "a measured one from the Crystallography Open Database", "before_relaxation": {"space_group": "I4/mcm", "cell": {"a": 8.33, "c": 7.27}, "sites": [["Na", "4a", 0, 0, 0.25], ["In", "4b", 0, 0.5, 0.25], ["Te", "8h", 0.18, 0.68, 0]]}}, "measured": ["Measured at an unlisted temperature: a = 8.330 Å and c = 7.270 Å (Zeitschrift für Naturforschung B 27, 1308, 1972; COD 7222839). The relaxed volume is 0.9% larger. In the measured cell, the relaxed fractional coordinates put every atom within 0.04 Å of its measured place."], "notes_on_the_results": {"notes": ["Relaxed NaInTe₂: space group I4/mcm, 8 atoms in the primitive cell, 31.83 Å³ per atom, 5.13 g/cm³", "Neighbours: Na has 8 Te at 3.56 Å. In has 4 Te at 2.83 Å [InTe₄ tetrahedron, angles 100 to 114°]. Te has 2 In at 2.83 Å (80° apart) and 4 Na at 3.56 Å. The shortest Na–Na distance is 3.63 Å and In–In 3.63 Å.", "Formation energy: −0.746 eV per atom, from bcc Na (space group Im-3m), tetragonal In (space group I4/mmm) and trigonal Te (space group P3_121).", "Magnetism: no moments survive from a start with parallel spins.", "Band gap (r²SCAN): 1.02 eV, indirect, from a point near k = (0.22, 0.22, 0) to the zone-boundary point k = (1, 0, 0). The least direct gap is 1.16 eV, at the zone-boundary point k = (1, 0, 0). Here k is in the reciprocal axes of the conventional cell.", "Band gap in r²SCAN, with spin–orbit coupling: 0.94 eV, against 1.02 eV without it. With it the least direct gap is 1.16 eV.", "In r²SCAN the coupling raises the formation energy by 0.005 eV per atom, to −0.741."]}, "run_times": {"this_calculation": ["r²SCAN single point, 2 runs (8 atoms): 4 s (3×3×3 k-mesh) and 6 s (32 k-points, spin-polarised) on 4 vCPUs (AMD EPYC).", "r²SCAN relaxation (8 atoms, 32 k-points, 6 steps): 9 s on 4 vCPUs (AMD EPYC).", "r²SCAN relaxation (8 atoms, 192 k-points, 4 steps): 6 s on 16 vCPUs (AMD EPYC).", "r²SCAN single point with band energies, 2 runs (8 atoms, 32 k-points): 7 s (bands at 21 k-points) and 8 s (bands at 35 k-points) on 4 vCPUs (AMD EPYC).", "r²SCAN+SOC single point with band energies (8 atoms, 3×3×3 k-mesh, bands at 10 k-points): 12 s on 4 vCPUs (AMD EPYC).", "Together these used 4.7 vCPU-minutes."]}}